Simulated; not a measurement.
{"formula": "ScHf5Zr2", "space_group": "Fmm2", "property": "optical response and colour of a metal", "method": {"name": "r²SCAN", "program": "dft", "known_error": "In our tests on 21 metals, its reflectance near 633 nm missed the measured one by 4 percentage points in the median, but by 19 to 28 in copper, TiN and AuAl₂, and in an earlier test by 38 in VN."}, "notes": ["The spectrum is that of independent particles, without local fields or spin–orbit coupling. The free electrons' damping isn't calculated, but taken as 0.1 eV. The transitions between bands are smeared by 0.1 eV, and their lifetimes, which would smooth peaks and dips, are left out.", "A reflectance is a flat surface's at normal incidence, and the colour is that of its mirror reflection in daylight. They and ε are means over polarisations. The film is free-standing and has that mean ε, and the sunlight is AM1.5G. The sphere is far smaller than the wavelength, and a value for a range is a mean over photon energy. The dip is the lowest clear local minimum from 390 to 750 nm, and its place is only rough.", "The lowest plasmon is taken as the first energy at which ε₁ rises through zero with an ε₂ under 2, or under 5 if that zero is sharp. The strongest peak of energy loss can lie far higher. Over 8 eV ε₁ often grazes zero, so the plasmon can be many eV wide, and another zero could have counted. Its energy hasn't been tested against measurement."], "values": {"unscreened_plasma_energy_of_free_electrons_eV": 3.52, "least_unscreened_plasma_energy_over_polarisations_eV": 3.21, "polarisation_of_plasmon_and_onset": "along c", "lowest_plasmon_eV": 16.42, "interband_onset_eV": null, "reflectance_percent": {"450 nm": 56, "550 nm": 60, "633 nm": 54, "650 nm": 53}, "permittivity_at_633_nm": {"ε1": 5.9, "ε2": 26}, "dip_in_reflectance": {"wavelength_nm": 660, "reflectance_percent": 53}, "interband_ε2": {"0.5 eV": 34, "0.75 eV": 45, "1 eV": 44, "1.25 eV": 30, "1.5 eV": 25, "2 eV": 27, "3 eV": 18, "5 eV": 6.5}, "colour_CIELAB": {"L*": 81, "a*": -4, "b*": 1, "C*": 4}, "sunlight_absorbed_by_an_opaque_piece_percent": 41, "daylight_through_a_10_nm_film_percent": 17, "width_of_hyperbolic_range_eV": 0.0, "absorption_of_a_small_sphere_in_water_um2_per_um3": {"400 to 700 nm": 12, "700 to 1350 nm": 4.7}, "mean_interband_ε2_from_800_to_2500_nm": 37}, "structure": {"cell": {"a": 6.444, "b": 10.121, "c": 11.173}, "sites": [["Sc", "4a", 0, 0, 0], ["Hf", "4a", 0, 0, 0.4998], ["Hf", "8b", 0.25, 0.25, 0.0839], ["Hf", "8d", 0.2493, 0, 0.2488], ["Zr", "8c", 0, 0.25, 0.3317]], "relaxed_in": "r²SCAN", "starting_structure": "a calculated one from the Alexandria database"}, "ground_state": {"method": "r²SCAN", "program": "dft", "energy_above_hull_meV_per_atom": 18, "magnetic_order": "none"}, "notes_on_the_results": {"notes": ["The free electrons' plasma energy is 3.52 eV (3.6 along a, 3.2 along b and 3.7 along c). The plasmon is given for light polarised along c, where the crystal conducts best. That polarisation's ε₁ first rises through zero at 0.65 eV, but with an ε₂ of 30 that is too damped to count as a plasmon. The lowest zero that is sharp, or has little loss, is the plasmon at 16.42 eV. By axis, the lowest plasmons are: 7.69 eV (a zero at 0.63 eV is too damped) along a, none under 8 eV (a zero at 0.45 eV is too damped) along b and none under 8 eV (a zero at 0.65 eV is too damped) along c.", "Up to 8 eV, the mean ε₂ of the transitions between bands has a local peak of 49 at 0.9 eV. For light polarised along c, the ε₂ of the transitions between bands is already over 1 at 0.3 eV, the lowest energy that is looked at, so no onset is given. A clear window, in which it stays under 1 just above the plasmon, is looked for only where the plasmon lies under 5 eV.", "At 633 nm, by axis, ε is 8.3 + 21i along a, 0.38 + 36i along b and 9.0 + 20i along c. Depending on the polarisation, it reflects 50% along a, 63% along b and 49% along c, a contrast of 14 points.", "The absorption of a small sphere of it in water has no strong, clear peak between 0.5 and 5 eV, but rises to 78 μm² per μm³ by 5 eV. The sphere's plasmon needs ε₁ near −3.5 and a small ε₂.", "From 0.90 eV to 1.46 eV, ε₁ is negative for one polarisation and positive for another, and that is the widest of several such stretches. But to count as hyperbolic it has to be larger in size than ε₂ in both, and no such range is 0.05 eV wide. Within that stretch it comes nearest at 1.00 eV, where ε is 7.7 + 35i along a, −14 + 66i along b and 7.5 + 35i along c."]}, "run_times": {"this_property": ["r²SCAN single point with independent-particle optics (8 atoms, 360 k-points, 177 bands, k·p interpolation between the k-points): 6.7 min on 4 vCPUs (Intel Xeon)."]}}